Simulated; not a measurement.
{"formula": "NaLiY2F8", "space_group": "Cmcm", "property": "spin–orbit splittings at the band edges", "method": {"name": "r²SCAN with spin–orbit coupling", "program": "dft", "known_error": "In our tests on 11 semiconductors with no atom heavier than tellurium, r²SCAN's split-off energies were typically 5% under the measured ones (in Carrier and Wei, arXiv:cond-mat/0403409), while its gaps are usually too narrow, and its spin splittings have had only one test against measurement (Sakano et al., arXiv:1205.3005)."}, "notes": ["The bands, and so the gap, were made self-consistent with spin–orbit coupling, with no atom moved.", "The crystal has an inversion, which with time reversal keeps every level twofold, so no band's spins are split.", "The remaining notes are on the crystal's structure and ground state.", "The gap of a halide in r²SCAN is typically 25 to 35% too narrow, by our tests."], "structure": {"cell": {"a": 10.447, "b": 8.275, "c": 7.017}, "sites": [["Na", "4c", 0, 0.3388, 0.25], ["Li", "4a", 0, 0, 0], ["Y", "8g", 0.1864, 0.7358, 0.25], ["F", "4c", 0, 0.6067, 0.25], ["F", "4c", 0, 0.913, 0.25], ["F", "8g", 0.2175, 0.4712, 0.25], ["F", "16h", 0.1371, 0.1996, 0.0514]], "relaxed_in": "r²SCAN", "starting_structure": "a measured one from the Crystallography Open Database"}, "values": {"r²SCAN_gap_without_the_coupling_eV": 8.23, "r²SCAN_gap_with_the_coupling_eV": 8.22, "valence_top_at": "Γ", "conduction_bottom_at": "Γ", "valence_spin_splitting_meV": 0, "valence_spin_splitting_coefficient_α_eV_Å": 0, "conduction_spin_splitting_meV": 0, "conduction_spin_splitting_coefficient_α_eV_Å": 0}, "ground_state": {"method": "r²SCAN", "program": "dft", "energy_above_hull_meV_per_atom": 15, "magnetic_order": "none"}, "notes_on_the_results": {"notes": ["Without the coupling, neither edge is a threefold level that lies clear of the other bands, so no split-off energy is given."]}, "run_times": {"this_property": ["r²SCAN+SOC single point with band energies (24 atoms, 36 k-points, with a search for the band edges over many further k-points): 15 s on 16 vCPUs (AMD EPYC)."]}}